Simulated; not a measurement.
{"formula": "Cu2GeS3", "space_group": "Cc", "property": "electronic permittivity and Born charges", "method": {"name": "HSE06 perturbation theory, with the ions held, on the structure from r²SCAN", "program": "dft", "known_error": "In our tests of HSE06 on 19 crystals without moments, the electronic permittivity was typically 2% from the measured one, and at worst 35% too low."}, "notes": ["The structure's stability wasn't tested in HSE06.", "The remaining notes are on the crystal's structure and ground state.", "r²SCAN puts Cu's and Ag's filled d levels too high, so such a compound's gap is typically 0.6 to 1.1 eV too narrow, and can close."], "caution": "Some of these results are doubtful; see the notes after them.", "structure": {"cell": {"a": 6.423, "b": 11.212, "c": 6.443, "beta": 109.04}, "sites": [["Cu", "4a", 0, 0.0847, 0], ["Cu", "4a", 0.0039, 0.2523, 0.4994], ["Ge", "4a", 0.0199, 0.4125, 0.0187], ["S", "4a", 0.3793, 0.0823, 0.1329], ["S", "4a", 0.3806, 0.2471, 0.626], ["S", "4a", 0.3839, 0.4155, 0.1242]], "relaxed_in": "r²SCAN", "starting_structure": "a calculated one from the Materials Project"}, "values": {"electronic_permittivity": null, "refractive_index": null, "principal_refractive_indices": null, "birefringence": null, "reflectance_below_the_gap": null, "electronic_polarisability_Å3_per_formula_unit": null, "electronic_permittivity_tensor": null, "born_charges_e": null}, "ground_state": {"method": "r²SCAN", "program": "dft", "energy_above_hull_meV_per_atom": 9, "magnetic_order": "none"}, "notes_on_the_results": {"notes": ["The numbers that follow are only as calculated, and are too unsure to count as results. The response to a field didn't converge with the k-points of our usual mesh, and no finer one was run.", "Electronic permittivity ε∞, with the ions held: 7.62 along b, and from 7.47 to 7.69 in the plane of a and c, with a mean of 7.59. Well below the gap and above the vibrations, the mean gives a refractive index of 2.756, and the birefringence is 0.040.", "Born charges in e, as means over directions: Cu1 +0.73, Cu2 +0.74, Ge +3.05 (principal values +2.74, +3.02 and +3.39), S1 −1.71 (principal values −3.16, −1.21 and −0.77), S2 −1.38 (principal values −1.82, −1.25 and −1.05), S3 −1.42 (principal values −1.93, −1.21 and −1.13).", "Where the gap without exact exchange is narrow or closed, as it is here, HSE06's electronic permittivity can be far off."]}, "run_times": {"this_property": ["HSE06 single point (12 atoms, 36 k-points): 89 s on 16 vCPUs (Intel Xeon).", "HSE06 DFPT permittivity and Born charges with their ground state (12 atoms, 36 k-points): 19 min on 16 vCPUs (AMD EPYC).", "Together these used 5.4 vCPU-hours."]}}